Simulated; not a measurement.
{"formula": "Rb2FeCrF6", "space_group": "I4/mmm", "property": "refractive index and optical absorption", "method": {"name": "r²SCAN+U by independent particles, moved to HSE06's gap, without excitons, local fields, phonons or spin–orbit coupling", "program": "dft", "known_error": "We have no test on magnets, and in our tests on 54 other crystals with direct gaps over 1.2 eV, it missed the refractive index measured below the gap by 3% on average."}, "notes": ["In a magnet one shift for all transitions is crude, and those within an ion's own shell, which colour many such crystals, are missing.", "The onsets share the error of HSE06's gap. In our tests on 44 magnetic insulators of 3d metals, HSE06 missed the measured gap, mostly an edge of absorption, by 0.7 eV on average, and was usually too wide.", "The remaining notes are on the crystal's structure and ground state.", "In our tests on five chlorides and bromides, the gap in r²SCAN with a U was up to 1.5 eV too narrow. We have tested no fluoride, whose gap may be several eV too narrow.", "r²SCAN+U can choose the wrong magnetic order, or give one to a crystal that really has none."], "caution": "The crystal's structure or ground state is in some doubt; see the notes after the results.", "structure": {"cell": {"a": 5.853, "c": 8.81}, "sites": [["Rb", "4d", 0, 0.5, 0.25], ["Fe", "2a", 0, 0, 0], ["Cr", "2b", 0, 0, 0.5], ["F", "4e", 0, 0, 0.2232], ["F", "8h", 0.2595, 0.2595, 0]], "relaxed_in": "r²SCAN+U (U = 2.5 eV on Fe and 1 eV on Cr)", "starting_structure": "a calculated one from the Alexandria database"}, "values": {"refractive_index_at_long_wavelengths": 1.51, "electronic_permittivity": 2.28, "refractive_index_at_589_nm": 1.52, "refractive_index_at_589_nm_by_polarisation": {"across c": 1.51, "along c": 1.53}, "birefringence_at_long_wavelengths": 0.018, "birefringence_at_589_nm": 0.022, "abbe_number": 72, "onset_of_direct_absorption_at_1_per_μm_eV": 5.16, "onset_above_band_gap_eV": 1.04, "onset_of_direct_absorption_at_10_per_μm_eV": 5.36, "direct_absorption_at_589_nm_per_μm": 0, "efficiency_of_an_ideal_solar_cell_0.5_μm_thick_by_direct_absorption_percent": 0.0}, "ground_state": {"method": "r²SCAN+U", "program": "dft", "energy_above_hull_meV_per_atom": 49, "magnetic_order": "antiferromagnetic"}, "notes_on_the_results": {"notes": ["Every transition is moved up by 1.91 eV, which makes the least direct gap 4.31 eV, as in HSE06. The band gap in HSE06 is 4.12 eV, and without phonons nothing is absorbed between the two.", "The transition across r²SCAN+U's least direct gap is forbidden or nearly so: its Kane energy 2|p|²/m is under 0.01 eV. No transition at that point up to 3.0 eV higher has a mean Kane energy of 1 eV.", "Direct absorption that is under 1 per μm, but can still matter in a thick piece, begins at the least direct gap of 4.31 eV.", "Some polarisation reaches 1 per μm at 5.14 eV, and at 7.04 eV all of them do, a spread of 1.91 eV. By axis, it is first reached at 7.04 eV across c and 5.14 eV along c. In between, the strongest absorption falls back to 0.90 per μm, at 6.09 eV.", "Up to 11 eV, the mean ε₂, smoothed by 0.1 eV, has peaks of 0.45 at 5.4 eV, 0.88 at 7.5 eV and 1.2 at 9.8 eV.", "The remaining notes are on the crystal's structure and ground state.", "The lowest calculated mixture of competing phases rests on the fitted energy of Fe, with which that metal's compounds are usually off by 0.1 eV for each of its atoms, and seldom by over 0.3. Alloys and other metal-rich compounds of Fe are left out in r²SCAN+U, and one of them might lower the mixture."]}, "run_times": {"this_property": ["HSE06 single point (20 atoms, 32 k-points, spin-polarised): 38 s on 16 vCPUs (Intel Xeon).", "r²SCAN+U single point with independent-particle optics (20 atoms, 150 k-points, 75-point k-mesh for the optics, 174 bands, k·p interpolation between the k-points, spin-polarised): 60 s on 16 vCPUs (Intel Xeon).", "r²SCAN+U single point with independent-particle optics (20 atoms, 150 k-points, 1 k-point for the optics, 50 empty bands, spin-polarised): 50 s on 16 vCPUs (Intel Xeon).", "Together these used 39 vCPU-minutes."]}}